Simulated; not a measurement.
{"formula": "TlYBeF6", "space_group": "P2_1/m", "property": "refractive index and optical absorption", "method": {"name": "r²SCAN by independent particles, moved to HSE06's gap, without excitons, local fields, phonons or spin–orbit coupling", "program": "dft", "known_error": "In our tests on 54 crystals with direct gaps over 1.2 eV, it missed the refractive index measured below the gap by 3% on average, while Abbe numbers were about a quarter too high, and absorption near the edge was often only half the measured."}, "notes": ["If p, d or f levels of Tl form a band edge, spin–orbit coupling mixes them, which can shrink the spread between polarisations.", "The onsets share the error of HSE06's gap. In our tests on ten halides of Tl or Pb, HSE06 without spin–orbit coupling missed the measured gap by 0.3 eV on average, either way.", "In our tests on five halides of Tl or Pb, HSE06's gap with the coupling was 0.4 to 1.0 eV narrower than the measured one.", "Coordinates of k are in the reciprocal axes of the conventional cell.", "The remaining notes are on the crystal's structure and ground state.", "The gap of a halide in r²SCAN is typically 25 to 35% too narrow, by our tests.", "With spin–orbit coupling a gap in r²SCAN is usually too narrow, so it needn't be nearer the real one than the gap without."], "caution": "Some of these results are doubtful; see the notes after them.", "structure": {"cell": {"a": 6.454, "b": 5.846, "c": 7.205, "beta": 113.86}, "sites": [["Tl", "2e", 0.0796, 0.25, 0.206], ["Y", "2e", 0.3911, 0.25, 0.8174], ["Be", "2e", 0.7688, 0.25, 0.5357], ["F", "2e", 0.5763, 0.25, 0.6089], ["F", "2e", 0.999, 0.25, 0.7256], ["F", "4f", 0.2441, 0.5367, 0.5964], ["F", "4f", 0.3203, 0.5018, 0.0267]], "relaxed_in": "r²SCAN", "starting_structure": "a guess, made by putting other elements into another crystal's structure, and relaxing or resizing it with learned potentials"}, "values": {"refractive_index_at_long_wavelengths": 1.62, "electronic_permittivity": 2.63, "refractive_index_at_589_nm": 1.64, "refractive_index_at_589_nm_by_polarisation": {"at 40° from a": 1.63, "at 17° from c": 1.64, "along b": 1.65}, "birefringence_at_long_wavelengths": 0.016, "birefringence_at_589_nm": 0.017, "abbe_number": 50, "onset_of_direct_absorption_at_1_per_μm_eV": 6.86, "onset_above_band_gap_eV": 0.16, "onset_of_direct_absorption_at_10_per_μm_eV": 6.9, "direct_absorption_at_589_nm_per_μm": 0, "efficiency_of_an_ideal_solar_cell_0.5_μm_thick_by_direct_absorption_percent": 0.0}, "ground_state": {"method": "r²SCAN", "program": "dft", "energy_above_hull_meV_per_atom": 0, "magnetic_order": "none"}, "notes_on_the_results": {"notes": ["Every transition is moved up by 0.72 eV, which makes the least direct gap 6.86 eV, as in HSE06. The band gap in HSE06 is 6.70 eV, and without phonons nothing is absorbed between the two.", "The transition across r²SCAN's least direct gap, at a point near k = (0, 0.42, 0.5), is allowed: its Kane energy 2|p|²/m is 2.34 eV, as a mean over polarisations. Another strong transition lies only 0.11 eV higher, and isn't counted.", "Some polarisation reaches 1 per μm at 6.86 eV, and at 6.95 eV all of them do, a spread of 0.09 eV. The first polarisation lies along b and the last at 10° from a, 90° apart.", "Up to 14 eV, the mean ε₂, smoothed by 0.1 eV, has peaks of 3.3 at 7.3 eV, 3.2 at 9.0 eV and 2.1 at 12.6 eV.", "Spin–orbit coupling, which is left out, narrows the least direct gap by 0.34 eV, and may move the onsets by as much."]}, "run_times": {"this_property": ["HSE06 single point with band energies (18 atoms, 24 k-points, bands at 6 k-points): 16 s on 16 vCPUs (AMD EPYC).", "r²SCAN single point with independent-particle optics (18 atoms, 72 k-points, 36-point k-mesh for the optics, 136 bands, k·p interpolation between the k-points): 34 s on 4 vCPUs (Intel Xeon).", "r²SCAN single point with independent-particle optics (18 atoms, 72 k-points, 1 k-point for the optics, 48 empty bands): 18 s on 4 vCPUs (Intel Xeon).", "Together these used 7.7 vCPU-minutes."]}}